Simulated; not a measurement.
{"formula": "PbWO4", "space_group": "I4_1/a", "property": "the elastic constants, and the bulk, shear and Young's moduli", "method": {"name": "small strains, starting from the crystal as relaxed in r²SCAN", "program": "our DFT code", "run_in": "r²SCAN", "as_run": ["Our DFT code strained the relaxed crystal, in r²SCAN."], "in_general": "The cell is strained slightly along each independent direction, its atoms are relaxed, and the elastic constants are read from the stresses, in the ground state's own method and magnetic order. The moduli are Hill's means for a dense polycrystal at 0 K. They say how a perfect crystal gives at first, and nothing of when it yields or breaks. Our DFT code, VASP or ABINIT gives the forces and stresses, and our own scripts fit the constants to them. Outside our DFT code they also relax the atoms, and they correct VASP's stress for its cutoff."}, "notes": ["Our DFT code strained the relaxed crystal, in r²SCAN."], "structure": {"origin_choice": 2, "cell": {"a": 5.482, "c": 12.029}, "sites": [["Pb", "4a", 0, 0.25, 0.125], ["W", "4b", 0, 0.25, 0.625], ["O", "16f", 0.1412, 0.0182, 0.7073]], "relaxed_in": "r²SCAN", "starting_structure": "a measured one from the Crystallography Open Database"}, "values": {"bulk_modulus_in_GPa": 76, "shear_modulus_in_GPa": 26, "Young's_modulus_in_GPa": 71}, "notes_on_the_results": {"notes": ["Elastic constants in GPa (atoms relaxed under strains of about 1%, x along a and y in the plane of a and b): C₁₁ = 115, C₁₂ = 71.6, C₁₃ = 54.4, C₃₃ = 99.2, C₄₄ = 25.6, C₆₆ = 40.8, C₁₆ = −13.3.", "A polycrystal, by Hill's mean: bulk modulus 75.9 GPa, shear modulus 26.5 GPa, Young's modulus 71.2 GPa, Poisson's ratio 0.34."]}, "run_times": {"this_calculation": ["Our DFT code, r²SCAN relaxation in a fixed cell for the elastic constants, 5 runs (12 atoms, 128 k-points): from 5 s (1 step) to 85 s (7 steps) on 16 vCPUs, summing to 3.8 min."]}}